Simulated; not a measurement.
{"formula": "Mn3Rh2Se8", "space_group": "C2/m", "property": "Bader charges", "method": {"name": "r²SCAN, with Bader's analysis of the density", "program": "our DFT code", "known_error": "In our tests on over 100 crystals, our DFT code's and VASP's mean charges of an element differed by 0.01 e in the median, and by about 0.3 e at most, in perchlorates, where our DFT code's match a calculation with all the electrons."}, "notes": ["Sites are numbered by element in the order of the structure's list, and are given only where an element's atoms differ by 0.05 e or more.", "A Bader charge is not an oxidation state: in a salt it's usually smaller, and in an alloy it also counts how the atoms share the space.", "Our own script averages the atoms' charges, and gives any maximum of the density on a bond between two like atoms of a non-metal or metalloid to those atoms.", "The remaining notes are on the crystal's structure and ground state.", "r²SCAN can choose the wrong magnetic order, or give one to a crystal that really has none."], "caution": "The crystal's structure or ground state is in some doubt; see the notes after the results.", "values": {"mean_charges_e": {"Mn": 1.17, "Rh": 0.39, "Se": -0.54}, "charges_of_unlike_sites_e": {"Se1": -0.64, "Se2": -0.48, "Se3": -0.51}, "mean_basin_volumes_Å3": {"Mn": 11.0, "Rh": 15.4, "Se": 27.4}}, "structure": {"cell": {"a": 12.614, "b": 7.272, "c": 6.535, "beta": 109.35}, "sites": [["Mn", "2a", 0, 0, 0], ["Mn", "4h", 0, 0.2515, 0.5], ["Rh", "4i", 0.2512, 0, 0.5118], ["Se", "4i", 0.118, 0, 0.728], ["Se", "4i", 0.3775, 0, 0.2857], ["Se", "8j", 0.1284, 0.2403, 0.2819]], "relaxed_in": "r²SCAN", "starting_structure": "a calculated one from the Alexandria database"}, "ground_state": {"method": "r²SCAN", "program": "our DFT code", "energy_above_hull_meV_per_atom": 73, "magnetic_order": "antiferromagnetic"}, "notes_on_the_results": {"notes": ["The remaining notes are on the crystal's structure and ground state.", "Without a U, the gap in r²SCAN of a compound with moments on an open d shell can be several times too narrow."]}, "run_times": {"this_property": ["Our DFT code, r²SCAN single point with Bader charges (26 atoms, 168 k-points, spin-polarised): 2.0 min on 16 vCPUs (AMD EPYC)."]}}